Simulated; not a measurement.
{"film": "hydrogenated amorphous silicon carbonitride (SiCN:H) with 21% H", "gas": "CO", "method": "Plane-wave PAW DFT in VASP 6.6.1, at Γ, in fixed periodic cells with one neutral molecule or atom of the gas. The learned potential PET-MAD-S 1.6, with D3, proposed the sites and paths, and chose the optimiser's steps. Any structure here was then relaxed on r²SCAN+rVV10's own forces, with a cutoff of 400 eV and VASP's standard PAW datasets for most non-metals. Those settings also gave the vibrations, and leave multiple bonds such as N₂'s about 1% too long. Energies are single points at those structures, with more accurate datasets and a cutoff of 600 eV, in r²SCAN+rVV10, rev-vdW-DF2, PBE0-D3(BJ) and r²SCAN. The last lacks long-range dispersion, and any of them may prefer another site or path than the first's. Spin is assumed to be absent. Energies have no zero-point or thermal term, unless they say so.", "cells": "The film is modelled by 5 periodic cells, with no surface, which were chosen from 12 for a low energy and a wide gap. Each was built from chosen groups, with no dangling bond, by Wooten, Winer and Weaire's bond switching on our own rough springs, at a chosen 2.35 g/cm³, so its chemistry is assumed, and a deposited film has more defects. The learned potential PET-MAD-S 1.6 then relaxed each, with or without a brief anneal, and kept whichever of 60 or more local disturbances lowered it, and r²SCAN+rVV10 relaxed it to zero stress. Relaxing them broke a few bonds in four of the five, so their gaps may be those of defects. This case tried 5 of them, with their atoms relaxed again in VASP.", "check_against_measurements": "This case has no verdict of its own. r²SCAN+rVV10's medians, with zero-point energy, were compared with measurements by marks that were set beforehand. For He, Ne, H₂, O₂, Ar and N₂ in plain, melt-quenched amorphous SiO₂ they're 0.07 eV from silica glass's heats of solution on average, and five bind too strongly. That passes the mark of 0.1 eV, but is 64% of their mean size, so it shows little more than that they're small. SiO₂ of ordinary density that was built by bond switching does the same.", "known_errors": "These are in r²SCAN+rVV10, with percentages of the values' mean size. A case's cells scatter by 0.12 eV (33%) on average, as a standard deviation, so a median of five is itself rough. In cells of 22 films, nearly all of light elements, eight k-points, relaxing at the final settings, or single points in a second code (our DFT code) each moved the value by at most 0.006 eV (under 2%) on average, as did eight copies of the cell with one molecule, in the learned potential. A harder search from another seed found a site more than 0.05 eV lower in 1 of 30 cells, by 0.38 eV (57% of that one).", "film_alone": {"atoms_in_a_cell": {"Si": 46, "N": 32, "C": 26, "H": 28}, "density_g_per_cm3": 2.45, "median_gap_at_Γ_eV": {"r²SCAN+rVV10": 1.91, "rev-vdW-DF2": 1.65, "PBE0-D3(BJ)": 3.42, "r²SCAN": 1.92}}, "definitions": "A cell's energy of solution is that of moving one molecule or atom from the vacuum to the lowest site found in that cell, and is negative where it binds. The gas has to stay whole, with no new covalent bond, though it may bind to a metal's ion, and H₂O, NH₃, HF and H₂ to any cation. The potential relaxed it from dozens of starts in each cell, and r²SCAN+rVV10 from the lowest few of those. A real film also has rare sites that cells so small lack, which could hold the first of a gas more tightly. The gas's vibrations are harmonic, with the film held. One whose force constant is negative or under 0.05 eV/Å² is listed as soft, and is raised to that wherever it's used. The film's strain energy is that of its atoms as they stand, with the gas taken away, minus the relaxed film's. Two of the film's atoms count as bonded up to 0.33 Å beyond their covalent radii's sum, but not a metal to a metal, Si or Ge, nor two cations that only share an edge. A bond is listed as broken or made only if their distance also changes by more than 0.5 Å.", "cells_with_a_value": 5, "doubts": ["Some of these results are doubtful; see the notes after them."], "free_gas_in_r²SCAN+rVV10": {"bonds_Å": [1.135], "wavenumbers_per_cm": [2190]}, "median_energy_of_solution_eV": {"r²SCAN+rVV10": -0.32, "rev-vdW-DF2": -0.31, "PBE0-D3(BJ)": -0.33, "r²SCAN": -0.05}, "methods_with_dispersion_agree": {"on_the_sign": true, "spread_eV": 0.02, "as_a_percent_of_r²SCAN+rVV10's": 6}, "r²SCAN+rVV10's_median_with_the_gas's_zero-point_energy_eV": -0.3, "by_cell": {"cell 1": {"energy_above_the_free_gas_eV": {"r²SCAN+rVV10": 0.09, "rev-vdW-DF2": 0.18, "PBE0-D3(BJ)": 0.06, "r²SCAN": 0.41}, "r²SCAN+rVV10": {"zero-point_energy_above_the_free_gas's_eV": 0.05, "gas's_wavenumbers_per_cm": [100, 130, 160, 190, 240, 2140], "gas's_bonds_Å": [1.139], "nearest_contacts_Å": "O···H 2.08, C···H 2.34, O···H 2.48, C···H 2.58, O···H 2.63, O···H 2.69", "gas's_Bader_charge": -0.08, "from_its_centre_to_the_untouched_film's_nearest_atom_Å": 2.15, "film's_largest_move_Å": "H 0.19", "film's_strain_energy_eV": 0.05, "film's_bonds_changed": "none", "gas's_atoms_from_its_centre_Å": "O 0.04 -0.41 0.26; C -0.05 0.55 -0.35", "film's_atoms_within_4_Å_of_that_centre": "H -1.22 0.18 1.81; H 2.10 0.00 -1.12; H -1.80 -1.12 -1.56; H -2.56 -0.80 0.15; H 1.12 2.10 1.34; H 1.95 -0.60 1.84; H -2.61 0.54 -1.33; N 0.23 2.50 1.64; H 2.30 1.85 -0.94; N -2.01 -0.06 2.39; C 2.81 -0.80 -1.29; N -1.47 -1.82 -2.23; N -1.19 -2.95 0.81; C 1.30 -3.07 -0.77; Si 2.73 -2.10 0.02; C 2.60 -1.47 1.72; Si 0.32 2.36 -2.51; C -0.80 0.95 -3.28; Si -2.78 -2.21 0.45; Si 1.97 -2.10 -2.26; N -0.53 3.42 -1.21; Si -0.50 -1.00 -3.51; Si -0.58 3.60 0.53; C 2.12 2.35 -1.90; Si -0.14 -3.92 -0.15; Si -2.61 1.19 -2.68; H 2.97 1.97 1.75"}}, "cell 2": {"energy_above_the_free_gas_eV": {"r²SCAN+rVV10": -0.2, "rev-vdW-DF2": -0.16, "PBE0-D3(BJ)": -0.26, "r²SCAN": 0.08}, "r²SCAN+rVV10": {"zero-point_energy_above_the_free_gas's_eV": 0.04, "gas's_wavenumbers_per_cm": [80, 100, 120, 150, 200, 2150], "gas's_bonds_Å": [1.139], "nearest_contacts_Å": "C···H 2.28, O···H 2.40, C···H 2.43, C···H 2.45, O···H 2.97, O···C 3.20", "gas's_Bader_charge": -0.05, "from_its_centre_to_the_untouched_film's_nearest_atom_Å": 2.35, "film's_largest_move_Å": "H 0.13", "film's_strain_energy_eV": 0.03, "film's_bonds_changed": "none", "gas's_atoms_from_its_centre_Å": "O 0.30 -0.07 0.38; C -0.40 0.09 -0.50", "film's_atoms_within_4_Å_of_that_centre": "H -0.99 2.21 0.09; H 2.28 -0.22 -0.98; H -0.05 -2.16 -1.36; H -2.02 0.80 2.01; H -2.04 0.22 -2.32; C -1.42 0.81 2.94; N -1.59 -2.10 2.10; C 3.30 -0.55 -0.78; Si -0.86 -0.99 3.28; H 1.33 3.27 -0.51; Si 0.28 -3.53 -0.91; Si -0.76 3.66 0.35; N -3.65 -1.36 0.13; N 3.22 1.36 1.91"}}, "cell 3": {"energy_above_the_free_gas_eV": {"r²SCAN+rVV10": -0.32, "rev-vdW-DF2": -0.31, "PBE0-D3(BJ)": -0.33, "r²SCAN": -0.05}, "r²SCAN+rVV10": {"zero-point_energy_above_the_free_gas's_eV": 0.02, "gas's_wavenumbers_per_cm": ["soft", 50, 60, 80, 100, 2180], "gas's_bonds_Å": [1.136], "nearest_contacts_Å": "C···H 2.53, O···H 2.66, O···H 2.80, C···H 2.84, C···H 2.88, O···H 2.99", "gas's_Bader_charge": -0.01, "from_its_centre_to_the_untouched_film's_nearest_atom_Å": 2.65, "film's_largest_move_Å": "H 0.10", "film's_strain_energy_eV": 0.01, "film's_bonds_changed": "none", "gas's_atoms_from_its_centre_Å": "O 0.19 -0.07 -0.44; C -0.26 0.09 0.59", "film's_atoms_within_4_Å_of_that_centre": "H -0.76 -2.34 1.06; H -0.41 2.44 -1.08; H 2.79 -0.09 0.61; H -2.38 1.80 -0.34; H -2.30 -1.17 -1.68; H 1.86 -2.58 -0.81; H 0.07 -1.22 3.09; H -3.34 -0.19 -0.62; H 1.19 2.71 -1.76; C 0.16 3.07 -1.76; C -3.12 -0.44 -1.66; N -0.62 -3.30 1.37; H 2.58 0.29 -2.77; N -0.24 3.60 1.22; N -1.18 1.33 -3.42; H -1.77 2.28 2.57; C 1.41 -3.57 -0.69; C -3.02 2.47 0.24; H 0.54 -3.65 -1.35; H 2.80 -2.45 1.46"}}, "cell 4": {"energy_above_the_free_gas_eV": {"r²SCAN+rVV10": -0.34, "rev-vdW-DF2": -0.32, "PBE0-D3(BJ)": -0.36, "r²SCAN": -0.06}, "r²SCAN+rVV10": {"zero-point_energy_above_the_free_gas's_eV": 0.03, "gas's_wavenumbers_per_cm": [50, 60, 90, 110, 160, 2150], "gas's_bonds_Å": [1.14], "nearest_contacts_Å": "O···H 2.40, C···H 2.54, O···H 2.61, C···H 2.76, C···H 2.81, C···H 2.84", "gas's_Bader_charge": -0.04, "from_its_centre_to_the_untouched_film's_nearest_atom_Å": 2.3, "film's_largest_move_Å": "N 0.58", "film's_strain_energy_eV": 0.01, "film's_bonds_changed": {"made": {"Si–N": 1}}, "gas's_atoms_from_its_centre_Å": "O 0.29 0.33 0.20; C -0.39 -0.44 -0.27", "film's_atoms_within_4_Å_of_that_centre": "H 1.79 -1.50 0.56; H -2.42 0.66 0.78; H -0.46 1.60 2.36; H 0.02 0.41 -2.86; H -0.76 2.98 -0.20; H 1.94 -0.84 -2.34; H -0.33 -3.10 0.66; N 2.25 -2.36 0.25; H -2.41 -2.43 -0.06; C -3.11 1.46 0.51; H 2.82 1.94 0.62; N -2.41 0.83 -2.47; H 0.68 -3.26 -1.34; H 2.45 -0.74 2.53; N -1.00 1.70 3.21; H 2.20 3.04 -0.61; H 0.14 3.00 -2.45; Si -1.00 1.23 -3.56; H 0.78 -2.54 -2.94; N 2.75 -1.44 -2.49; C 0.15 -3.73 1.42"}}, "cell 5": {"energy_above_the_free_gas_eV": {"r²SCAN+rVV10": -0.37, "rev-vdW-DF2": -0.34, "PBE0-D3(BJ)": -0.39, "r²SCAN": -0.1}, "r²SCAN+rVV10": {"zero-point_energy_above_the_free_gas's_eV": 0.03, "gas's_wavenumbers_per_cm": [50, 90, 110, 130, 150, 2150], "gas's_bonds_Å": [1.14], "nearest_contacts_Å": "O···H 2.48, C···H 2.60, C···H 2.98, O···H 3.00, C···H 3.01, C···N 3.14", "gas's_Bader_charge": -0.05, "from_its_centre_to_the_untouched_film's_nearest_atom_Å": 2.16, "film's_largest_move_Å": "H 3.19", "film's_strain_energy_eV": 0.01, "film's_bonds_changed": {"broken": {"Si–H": 1, "Si–C": 1}, "made": {"Si–H": 1}}, "gas's_atoms_from_its_centre_Å": "O 0.38 -0.28 -0.12; C -0.51 0.37 0.16", "film's_atoms_within_4_Å_of_that_centre": "H 1.99 0.35 1.66; H -1.49 -1.49 1.70; N -1.16 1.11 -2.81; N 0.91 2.78 -1.43; H 0.18 -3.27 0.01; C -2.00 -2.43 1.45; H -2.27 0.69 2.55; Si -1.31 -3.28 -0.09; Si 0.36 2.08 -2.89; H -1.90 3.04 0.06; C -1.63 -2.67 -1.91; H 1.45 -2.53 2.23; C 2.60 0.45 2.56; H -2.48 -1.97 -1.95; Si -0.34 -2.12 -3.07; N 0.35 2.11 3.16; Si -2.38 2.26 -2.21; H -3.06 -2.17 1.30; C -1.75 3.47 -0.94"}}}, "notes_on_the_results": {"doubts": ["The gas broke up or bonded to the film in 180 of the learned potential's 874 relaxations to a site, and in r²SCAN+rVV10's runs at 1 of 15 sites. Those runs are left out. Many starts force it into tight places, so that share isn't a likelihood. Such a reaction could hold it more tightly, or carry it through in another form.", "At cell 4's lowest site, the film has settled 0.03 eV below its first form, even with the gas taken out, so that energy counts from the settled film.", "At cell 5's lowest site, the film has settled 0.32 eV below its first form, even with the gas taken out, so that energy counts from the settled film."]}, "run_times": ["r²SCAN+rVV10 relaxation and vibrations of the free gas, in VASP (2 atoms): 667 s on 16 vCPUs (AMD EPYC).", "single points in r²SCAN+rVV10, then rev-vdW-DF2, then r²SCAN, then PBE0-D3(BJ), in VASP, 16 runs (2 to 134 atoms): 187 to 1,868 s each on 16 vCPUs (AMD EPYC, Intel Xeon).", "r²SCAN+rVV10 relaxation of the film alone, in VASP, 7 runs (132 atoms): 200 to 448 s each on 16 vCPUs (AMD EPYC).", "the search for sites and paths with the learned potential PET-MAD-S 1.6, 5 runs (134 atoms): 1,213 to 3,550 s each on 16 vCPUs (AMD EPYC, Intel Xeon).", "r²SCAN+rVV10 relaxation of the gas at a site, in VASP, 15 runs (134 atoms): 119 to 595 s each on 16 vCPUs (AMD EPYC, Intel Xeon).", "r²SCAN+rVV10 search for the saddle at a top, in VASP, 10 runs (134 atoms): 442 to 1,621 s each on 16 vCPUs (AMD EPYC, Intel Xeon).", "r²SCAN+rVV10 relaxations from both sides of the highest top, in VASP, 3 runs (134 atoms): 1,194 to 1,946 s each on 16 vCPUs (AMD EPYC, Intel Xeon).", "single points in r²SCAN+rVV10, in VASP, 8 runs (132 atoms): 180 to 342 s each on 16 vCPUs (AMD EPYC).", "r²SCAN+rVV10 vibrations of the gas in the held film, in VASP, 8 runs (134 atoms): 538 to 1,187 s each on 16 vCPUs (AMD EPYC, Intel Xeon)."]}